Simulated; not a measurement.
{"formula": "SrCuCmS3", "space_group": "Cmcm", "property": "relaxed structure and formation energy", "method": {"name": "r²SCAN", "program": "dft", "known_error": "On compounds of Pa to Cm in our tests, with or without rVV10, it missed over 50 measured formation enthalpies by 0.07 to 0.08 eV per atom and 147 volumes by 2.2% on average."}, "notes": ["DFT took every step of the relaxation. No distortion of lower symmetry was looked for, except any that an order of spins or orbitals brings, so the crystal may be unstable against one.", "The values with spin–orbit coupling rest on a further run, with no atom moved and the spins started along c. All the others leave it out. With Pa to Cm we haven't tested the coupling's effect on the formation energy against measurement, and it can differ much between functionals and between programs.", "The hull is built from a list of measured and predicted phases of these elements, in the same method. Most of those were relaxed by a learned potential and then loosely by DFT, which in a few left the potential's cell as it was.", "In our tests the cohesive energies of 22 transition metals missed by 0.4 eV per atom on average, and a compound carries its elements' errors in proportion.", "In our tests the cohesive energies of Th to Cm missed by up to 1 eV per atom.", "The density takes Cm's mass number as 247.", "A label such as S1 counts that element's sites, in the structure's order.", "Nearly all the compounds of Cm from which the hull is built are copies of like elements' compounds, so a missing competing phase is likelier than usual.", "Curium has no stable isotope, so this crystal is radioactive.", "Its gap is called direct or indirect in the zone of the magnetic cell, which is twice as large as the crystal's primitive cell and folds its bands.", "The gap in r²SCAN is typically 20 to 30% too narrow, by our tests.", "r²SCAN can choose the wrong magnetic order, or give one to a crystal that really has none."], "values": {"formation_energy_eV_per_atom": -1.877, "energy_above_hull_meV_per_atom": 0, "cohesive_energy_eV_per_atom": 4.93, "band_gap_eV": 1.66, "gap_is_direct": false, "least_direct_gap_eV": 1.82, "density_g_per_cm3": 6.07, "volume_Å3_per_atom": 22.52, "magnetic_order": "antiferromagnetic", "kind_of_order_is_decided_in_this_method": true, "net_moment_μB_per_formula_unit": 0.0, "formation_energy_with_spin_orbit_eV_per_atom": -1.868, "band_gap_with_spin_orbit_eV": 1.59, "dimensions_of_bonding": 3, "is_polar": false, "nearest_neighbours_Å": {"Cu–S": 2.32, "Cm–S": 2.79, "Sr–S": 3.0}, "neighbours": {"Sr": "8 S (2 at 3.00, 4 at 3.08 and 2 at 3.69 Å) and 3 Cu (2 at 3.53 and 1 at 3.59 Å) [1 more S at 4.26 Å]", "Cu": "4 S (2 at 2.32 and 2 at 2.40 Å) [CuS₄ tetrahedron, angles 104 to 112°]", "Cm": "6 S at 2.79 Å [CmS₆ octahedron]", "S1": "2 Cu at 2.40 Å (112° apart), 2 Cm at 2.79 Å and 2 Sr at 3.00 Å", "S2": "1 Cu at 2.32 Å, 2 Cm at 2.79 Å and 3 Sr (2 at 3.08 and 1 at 3.69 Å)"}, "shortest_distances_of_other_pairs_Å": {"Cu–Cm": 3.3, "Sr–Sr": 3.98, "Cu–Cu": 3.98, "Cm–Cm": 3.98}, "lowest_mixture_of_other_formulas": [{"formula": "CuCmS2", "space_group": "P2_1/c", "share_of_atoms": 0.667, "formation_energy_eV_per_atom": -1.534, "structure_is_by_analogy": true}, {"formula": "SrS", "space_group": "Fm-3m", "share_of_atoms": 0.333, "formation_energy_eV_per_atom": -2.464, "structure_is_from": "the Materials Project"}], "energy_above_that_mixture_meV_per_atom": -32}, "structure": {"cell": {"a": 3.978, "b": 13.018, "c": 10.439}, "sites": [["Sr", "4c", 0, 0.2512, 0.25], ["Cu", "4c", 0, 0.5273, 0.25], ["Cm", "4a", 0, 0, 0], ["S", "4c", 0, 0.924, 0.25], ["S", "8f", 0, 0.3623, 0.575]], "relaxed_in": "r²SCAN", "before_relaxation": {"source": "a guess, made by putting other elements into another crystal's structure, with its cell estimated from like compounds, by learned potentials and a fit to DFT's volumes", "space_group": "Cmcm", "cell": {"a": 3.974, "b": 13.102, "c": 10.469}, "sites": [["Sr", "4c", 0, 0.2504, 0.25], ["Cu", "4c", 0, 0.527, 0.25], ["Cm", "4a", 0, 0, 0], ["S", "4c", 0, 0.9228, 0.25], ["S", "8f", 0, 0.3622, 0.5748]]}}, "notes_on_the_results": {"notes": ["Through its 8 S, Sr shares faces with 2 Sr, edges with 4 Sr, 3 Cu and 6 Cm, and corners with 4 Cu and 4 Cm. Through its 4 S, Cu shares edges with 3 Sr and 4 Cm, and corners with 4 Sr and 2 Cu (Cu–S–Cu 112°). Through its 6 S, Cm shares edges with 6 Sr, 4 Cu and 2 Cm, and corners with 4 Sr and 2 Cm (Cm–S–Cm 138°).", "The formation energy is relative to fcc Sr (ferromagnetic in r²SCAN, unlike the real metal; the moments lower that metal by about 8 meV per Sr atom), fcc Cu, antiferromagnetic distorted double hcp Cm and orthorhombic S₈.", "Another structure of this formula, one built by analogy with a form of SrSmCuS₃, in space group Pnma, lies 3 meV per atom below the crystal, which counts as a tie, and has nearly the same volume.", "The relaxed crystal is itself among the listed phases, one built by analogy with a form of SrLuCuS₃."]}, "run_times": {"relaxation_and_ground_state": ["r²SCAN single point, 12 runs (spin-polarised): from 33 s (12 atoms, 24 k-points, light settings) to 93 s (24 atoms, 12 k-points, light settings) on 4 vCPUs (Intel Xeon), summing to 11 min.", "r²SCAN single point, 5 runs (spin-polarised): from 35 s (12 atoms, 192 k-points) to 3.2 min (24 atoms, 90 k-points) on 16 vCPUs (Intel Xeon), summing to 6.0 min.", "r²SCAN relaxation (12 atoms, 48 k-points, spin-polarised, 5 steps): 70 s on 16 vCPUs (Intel Xeon).", "r²SCAN single point with band energies, 4 runs (24 atoms, spin-polarised): from 39 s (12 k-points, bands at 13 k-points) to 94 s (96 k-points, bands at 22 k-points) on 16 vCPUs (Intel Xeon), summing to 5.1 min.", "r²SCAN+SOC single point with band energies (24 atoms, 12 k-points, bands at 13 k-points): 7.0 min on 16 vCPUs (Intel Xeon).", "Together these used 5.9 vCPU-hours."]}}